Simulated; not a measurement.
{"formula": "Ba2CaS2I2", "space_group": "I4/mmm", "property": "effective masses", "method": {"name": "r²SCAN+rVV10 without spin–orbit coupling or phonons, as the bare bands' conductivity masses, averaged over each edge's carriers at 300 K", "program": "The DFT code and BoltzTraP2 26.3.1", "known_error": "In our tests against HSE06 with spin–orbit coupling, r²SCAN's mean masses were 8% off for the electrons of 12 semiconductors and 13% off for the holes of nine, which were mostly too light."}, "notes": ["A carrier's mass is the harmonic mean over directions.", "The distance to the next band is the least at one k-point, among the states within 0.1 eV of the edge.", "Spin–orbit coupling on its heavy atoms can change the masses markedly.", "Spin–orbit coupling splits a degenerate valence top, and can make the holes' density-of-states mass lighter.", "Values are capped at 50 mₑ. A heavier mass is only rough, and the interpolation's noise can make it far too light.", "Coordinates of k are in the reciprocal axes of the conventional cell.", "The remaining notes are on the crystal's structure and ground state.", "The gap in r²SCAN+rVV10 is typically 20 to 30% too narrow, by our tests."], "values": {"electron_mass_mₑ": 0.7, "electron_masses_by_direction_mₑ": {"in the ab plane": 0.94, "along c": 0.47}, "electron_density_of_states_mass_mₑ": 1.2, "effective_density_of_conduction_states_at_300_K_per_cm3": 3.1e+19, "conduction_bottom_at": "zone-boundary point k = (0, 0, 1)", "distance_to_the_next_conduction_band_eV": 0.0, "hole_mass_mₑ": 0.89, "hole_masses_by_direction_mₑ": {"in the ab plane": 0.59, "along c": "over 50"}, "hole_density_of_states_mass_mₑ": 2.8, "effective_density_of_valence_states_at_300_K_per_cm3": 1.2e+20, "valence_top_at": "Γ", "distance_to_the_next_valence_band_eV": 0.0}, "structure": {"cell": {"a": 5.276, "c": 17.402}, "sites": [["Ba", "4e", 0, 0, 0.3891], ["Ca", "2a", 0, 0, 0], ["S", "4c", 0, 0.5, 0], ["I", "4e", 0, 0, 0.1846]], "relaxed_in": "r²SCAN+rVV10", "starting_structure": "a calculated one from the Alexandria database"}, "ground_state": {"method": "r²SCAN+rVV10", "program": "dft", "energy_above_hull_meV_per_atom": 52, "magnetic_order": "none"}, "notes_on_the_results": {"notes": ["Holes, whose edge lies at Γ: 0.59 mₑ in the ab plane and 93 along c, with a harmonic mean of 0.89. Their density-of-states mass, with all bands and valleys, is 2.83 mₑ. Two bands meet at the edge, to within 5 meV."]}, "run_times": {"this_property": ["r²SCAN+rVV10 single point with band energies, 2 runs (7 atoms, 36 k-points): 9 s (bands at 1 k-point) and 17 s (bands at 30 k-points) on 4 vCPUs (Intel Xeon).", "r²SCAN+rVV10 single point with band energies, 5 runs (7 atoms, 36 k-points): from 7 s (bands at 134 k-points) to 13 s (bands at 320 k-points) on 16 vCPUs (Intel Xeon), summing to 49 s.", "BoltzTraP2, band interpolation and Boltzmann transport (7 atoms, 5 bands, 625 irreducible k-points): 13 s on 4 vCPUs (AMD EPYC).", "Together these used 16 vCPU-minutes."]}}